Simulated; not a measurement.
{"formula": "CaSc2Zr3N6", "space_group": "C2/m", "property": "electric field gradients and quadrupole couplings", "method": {"name": "r²SCAN", "program": "dft", "known_error": "In our tests on 74 crystals, 83 quadrupole couplings of various elements lay typically 10% from the measured ones, and within 25% four times in five, though small ones can be far off."}, "notes": ["The gradients are for atoms at rest. Vzz is the tensor's principal value of largest size. A coupling is the size of eQVzz/h, for the isotope's tabulated quadrupole moment Q (Stone, IAEA, INDC(NDS)-0833, 2021). A site's number counts its element's sites in the structure's order."], "caution": "Some of these results are doubtful; see the notes after them.", "values": {"sites": {"Ca": {"Vzz_1e21_V_per_m2": -0.81, "asymmetry": 0.78, "isotope": "43Ca", "quadrupole_coupling_size_MHz": 0.803, "highest_NQR_line_MHz": 0.161}, "Sc": {"Vzz_1e21_V_per_m2": -0.22, "asymmetry": 0.96, "Vzz_axis": "at 34° to its shortest bond (to N)", "isotope": "45Sc", "quadrupole_coupling_size_MHz": 1.17, "highest_NQR_line_MHz": 0.227}, "Zr1": {"Vzz_1e21_V_per_m2": 8.02, "asymmetry": 0.26, "isotope": "91Zr", "quadrupole_coupling_size_MHz": 34.1, "highest_NQR_line_MHz": 10.1}, "Zr2": {"Vzz_1e21_V_per_m2": -4.1, "asymmetry": 0.06, "isotope": "91Zr", "quadrupole_coupling_size_MHz": 17.4, "highest_NQR_line_MHz": 5.23}, "N1": {"Vzz_1e21_V_per_m2": 0.15, "asymmetry": 0.27, "isotope": "14N", "quadrupole_coupling_size_MHz": 0.076, "highest_NQR_line_MHz": 0.062}, "N2": {"Vzz_1e21_V_per_m2": -1.22, "asymmetry": 0.04, "isotope": "14N", "quadrupole_coupling_size_MHz": 0.604, "highest_NQR_line_MHz": 0.458}, "N3": {"Vzz_1e21_V_per_m2": 1.3, "asymmetry": 0.19, "isotope": "14N", "quadrupole_coupling_size_MHz": 0.642, "highest_NQR_line_MHz": 0.511}}}, "structure": {"cell": {"a": 14.182, "b": 3.243, "c": 6.532, "beta": 103.45}, "sites": [["Ca", "2a", 0, 0, 0], ["Sc", "4i", 0.3323, 0, 0.6651], ["Zr", "2c", 0, 0, 0.5], ["Zr", "4i", 0.3331, 0, 0.1673], ["N", "4i", 0.1671, 0, 0.5837], ["N", "4i", 0.1732, 0, 0.0854], ["N", "4i", 0.499, 0, 0.2687]], "relaxed_in": "r²SCAN", "starting_structure": "a calculated one from the Alexandria database"}, "ground_state": {"method": "r²SCAN", "program": "dft", "energy_above_hull_meV_per_atom": 28, "magnetic_order": "none"}, "notes_on_the_results": {"notes": ["At Sc, a coarser mesh of k-points changes the gradient by 16%.", "At Ca, Zr1, Zr2, N1, N2 and N3, a coarser mesh of k-points may change the gradient by up to a quarter, or by 0.04 × 10²¹ V/m² where it is small.", "Where the asymmetry is near 1, Vzz's sign and axis say little."]}, "run_times": {"this_property": ["r²SCAN single point with electric field gradients, 2 runs (12 atoms): 13 s (600 k-points) and 21 s (1,440 k-points) on 16 vCPUs."]}}